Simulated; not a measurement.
{"formula": "Sr2InRuO6", "space_group": "C2/m", "property": "orbital make-up of the electronic states", "method": {"name": "r²SCAN, with Löwdin's projections of the states", "program": "our DFT code", "known_error": "In our tests on 61 crystals, our DFT code and VASP agreed within 0.05 eV on a centre and 1 point on a share nine times in ten, but another choice of orbitals often changes a share by 10 to 60% of itself, and typically moves a centre by 0.1 eV, or by 0.3 for an early metal's d and 0.7 for a metal's p."}, "notes": ["Our DFT code projects the states on free atoms' orbitals, made orthogonal by Löwdin's method, and our own script averages over energy, so counts and shares are approximate.", "A shell's centre is the mean energy of the middle 80% of its filled states, over all its element's atoms, and its marks are the means around their 10% and 90% points. Its count includes its share of the bonds, so a formally empty shell has one too.", "What a shell has below the lowest energy that is counted, as in the 2s bands of N, O and F, is left out, so its count can be short.", "Energies are from the valence-band top, and states are counted down to −12 eV, or −17 for In 5s. A shell may have gaps between its marks, so its centre is a mean and needn't be a level. Weight in a distant band can pull a mark far out, and the centre too.", "The shares of the highest filled and the lowest empty state are means over any states that are degenerate with them. Those within 0.3 eV can differ, since a flatter band nearby can outweigh that state.", "The rest of the states lies in shells that aren't named, such as most elements' outer s, or in no orbital, as between the atoms. Most metals' empty p shells aren't projected on, so their neighbours' counts and shares take in part of that weight.", "The empty d shell of Sr is projected on for the shares, and not for the counts.", "The d shell of Sr is wide enough to take in part of the neighbours' states, so its weight in the filled states can be too high.", "These states are calculated without spin–orbit coupling, which would split In 5p.", "The remaining notes are on the crystal's structure and ground state.", "r²SCAN can choose the wrong magnetic order, or give one to a crystal that really has none."], "caution": "The crystal's structure or ground state is in some doubt; see the notes after the results.", "structure": {"cell": {"a": 9.804, "b": 5.669, "c": 5.749, "beta": 125.32}, "sites": [["Sr", "4i", 0.2485, 0, 0.7411], ["In", "2a", 0, 0, 0], ["Ru", "2d", 0, 0.5, 0.5], ["O", "4i", 0.2624, 0, 0.1879], ["O", "8j", 0.0411, 0.2593, 0.3043]], "relaxed_in": "r²SCAN", "starting_structure": "a calculated one, made by putting other elements into a structure from the Materials Project or the Crystallography Open Database and relaxing it with the learned potential PET-OMat"}, "values": {"filled_shells": {"In 5s": {"electrons_per_atom": 0.5, "centre_eV": -6.26, "lower_mark_eV": -7.1, "upper_mark_eV": -3.3}, "In 5p": {"electrons_per_atom": 0.7, "centre_eV": -4.13, "lower_mark_eV": -5.9, "upper_mark_eV": -1.7}, "Ru 4d": {"electrons_per_atom": 5.5, "centre_eV": -4.18, "lower_mark_eV": -6.0, "upper_mark_eV": -0.3}, "O 2p": {"electrons_per_atom": 5.0, "centre_eV": -2.6, "lower_mark_eV": -5.4, "upper_mark_eV": -0.9}}, "shares_within_0.3_eV_of_the_valence_band_top_percent": {"O 2p": 57, "Ru 4d": 37, "Sr 4d": 3, "In 5p": 1, "the rest": 3}, "shares_within_0.3_eV_of_the_conduction_band_bottom_percent": {"Ru 4d": 63, "O 2p": 29, "Sr 4d": 3, "In 5p": 1, "In 5s": 1, "the rest": 3}, "shares_of_the_highest_filled_state_percent": {"O 2p": 58, "Ru 4d": 36, "Sr 4d": 3, "In 5s": 1, "the rest": 2}, "shares_of_the_lowest_empty_state_percent": {"Ru 4d": 61, "O 2p": 20, "In 5s": 9, "Sr 4d": 3, "the rest": 7}}, "ground_state": {"method": "r²SCAN", "program": "our DFT code", "energy_above_hull_meV_per_atom": 0, "magnetic_order": "antiferromagnetic"}, "notes_on_the_results": {"notes": ["The remaining notes are on the crystal's structure and ground state.", "Without a U, the gap in r²SCAN of a compound with moments on an open d shell can be several times too narrow.", "The ground state leaves out spin–orbit coupling, which is strong on Ru, and can change or remove the moments, and with them the order and any gap."]}, "run_times": {"this_property": ["Our DFT code, r²SCAN single point with density of states, 2 runs (20 atoms, 75 k-points, 700-point k-mesh for the density of states, spin-polarised): 2.2 to 2.3 min each on 16 vCPUs (AMD EPYC).", "Of these, the runs added for the analysis of the shells (methods run: r²SCAN) used 35 vCPU-minutes.", "Of these, the runs added for the analysis of the band edges (methods run: r²SCAN) used 36 vCPU-minutes.", "A calculation may also rest on runs that weren't added for it."]}}